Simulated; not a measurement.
{"formula": "C14H14BrNO3", "space_group": "P-1", "property": "Bader charges", "method": {"name": "r²SCAN+rVV10, with Bader's analysis of the density", "program": "our DFT code", "known_error": "In our tests on over 100 crystals, our DFT code's and VASP's mean charges of an element differed by 0.01 e in the median, and by about 0.3 e at most, in perchlorates, where our DFT code's match a calculation with all the electrons."}, "notes": ["Sites are numbered by element in the order of the structure's list, and are given only where an element's atoms differ by 0.05 e or more.", "A Bader charge is not an oxidation state: in a salt it's usually smaller, and in an alloy it also counts how the atoms share the space.", "Our own script averages the atoms' charges, and gives any maximum of the density on a bond between two like atoms of a non-metal or metalloid to those atoms.", "The remaining notes are on the crystal's structure and ground state.", "In a crystal of molecules, the gap in r²SCAN+rVV10 was typically 35 to 45% narrower than by G₀W₀ in our tests."], "structure": {"cell": {"a": 6.343, "b": 9.164, "c": 11.586, "alpha": 104.51, "beta": 100.18, "gamma": 94.72}, "sites": [["C", "2i", -0.0154, 0.0048, 0.277], ["C", "2i", 0.0767, 0.2334, 0.4582], ["C", "2i", 0.0858, 0.8494, 0.6564], ["C", "2i", 0.1485, 0.7369, 0.7314], ["C", "2i", 0.2172, 0.5562, 0.912], ["C", "2i", 0.2379, 0.7145, 0.9418], ["C", "2i", 0.2522, 0.4861, 0.0054], ["C", "2i", 0.2611, 0.2476, 0.053], ["C", "2i", 0.2952, 0.7992, 0.065], ["C", "2i", 0.3078, 0.5669, 0.1287], ["C", "2i", 0.3283, 0.7263, 0.1557], ["C", "2i", 0.3205, 0.3286, 0.1789], ["C", "2i", 0.3439, 0.483, 0.2178], ["C", "2i", 0.4071, 0.5635, 0.3497], ["H", "2i", 0.0258, 0.3379, 0.5068], ["H", "2i", 0.0389, 0.9396, 0.341], ["H", "2i", 0.1094, 0.1586, 0.5173], ["H", "2i", 0.1408, 0.0673, 0.7963], ["H", "2i", 0.1218, 0.0333, 0.2374], ["H", "2i", 0.1752, 0.488, 0.8188], ["H", "2i", 0.228, 0.264, 0.4314], ["H", "2i", 0.2033, 0.9102, 0.8902], ["H", "2i", 0.3123, 0.922, 0.0866], ["H", "2i", 0.2714, 0.6148, 0.3824], ["H", "2i", 0.3526, 0.26, 0.2421], ["H", "2i", 0.3729, 0.7935, 0.2497], ["H", "2i", 0.4585, 0.485, 0.4023], ["H", "2i", 0.4606, 0.3447, 0.6331], ["O", "2i", 0.1453, 0.6029, 0.6797], ["O", "2i", 0.2293, 0.3314, 0.9698], ["O", "2i", 0.2368, 0.1094, 0.012], ["N", "2i", 0.2006, 0.7963, 0.8549], ["Br", "2i", 0.3644, 0.9073, 0.6049]], "relaxed_in": "r²SCAN+rVV10", "starting_structure": "a measured one from the Crystallography Open Database"}, "values": {"mean_charges_e": {"C": 0.28, "H": 0.09, "O": -1.21, "N": -1.33, "Br": -0.21}, "charges_of_unlike_sites_e": {"C1": -0.03, "C2": -0.01, "C3": 0.01, "C4": 1.54, "C5": 0.04, "C6": 0.38, "C7": 0.47, "C8": 1.5, "C9": -0.01, "C10": 0.02, "C11": -0.02, "C12": 0.0, "C13": 0.0, "C14": -0.01, "H1": 0.08, "H2": 0.03, "H3": 0.02, "H4": 0.07, "H5": 0.04, "H6": 0.14, "H7": 0.03, "H8": 0.5, "H9": 0.11, "H10": 0.06, "H11": 0.07, "H12": 0.06, "H13": 0.04, "H14": 0.04, "O1": -1.22, "O2": -1.17, "O3": -1.25}, "mean_basin_volumes_Å3": {"C": 8.8, "H": 6.3, "O": 16.4, "N": 13.2, "Br": 37.8}}, "ground_state": {"method": "r²SCAN+rVV10", "program": "our DFT code", "energy_above_hull_meV_per_atom": 200, "magnetic_order": "none"}, "notes_on_the_results": {"notes": ["The basins leave out 2% of the cell, where the density is under 0.001 electrons per bohr³.", "The remaining notes are on the crystal's structure and ground state.", "Its volume ends 7% smaller than in the measured structure from which it began. The calculation leaves out thermal and zero-point expansion."]}, "run_times": {"this_property": ["Our DFT code, r²SCAN+rVV10 single point with Bader charges (66 atoms, 72 k-points): 42 s on 16 vCPUs (AMD EPYC)."]}}